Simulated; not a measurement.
{"material": "amorphous SiO₂/largely crystalline HfO₂ with an oxide layer of 75% Dy and 25% Ge", "family": "dipole layers between amorphous silica and largely crystalline hafnia", "design": {"dopant": "Ge", "codopant": "Dy", "share": 75}, "added_cations_1e14_per_cm2": {"Dy": 5.44, "Ge": 1.81}, "method": "Learned potentials made this structure. NEP89 quenched the two films, and PET-MAD relaxed them, and then, with every mass set to 25 u, melted the middle of the stack at 5000 K, held it at 3200 K for 4.5 ps, cooled it to 1400 K in 9 ps and then to 100 K, and relaxed it. r²SCAN in our DFT code at 500 eV (PAW, Γ point, dipole correction) then relaxed it for up to 12 steps, towards 0.12 eV/Å. Atoms tagged 0 stayed where the potentials put them, and those tagged 2 moved as one body. The undoped stacks' and crystalline oxides' values were calculated beforehand in our DFT code, with the same PAW files. A threshold shift is the vacuum step of a blank, which is the same stack with a layer of HfO₂, less this stack's. The learned potential is poor for open 4f shells, so it melted Y in place of Dy, and only the DFT relaxation tells the two apart. There Dy is trivalent, with its 4f electrons held in the core, so their levels are left out of the gap.", "check_against_measurements": "This method missed its check: for six elements, differences between mean shifts were 0.32 V off, where 0.25 was allowed and predicting no change gives 0.44. That supports a large change's direction, and not its size. The other quantities are unchecked. Measured with Dy alone, in other stacks: about −0.25 V from a 1 nm cap, of which an unknown share reached the interface (Van Elshocht et al., Journal of Vacuum Science and Technology B 27, 209, 2009). No measured shift was compared for Ge.", "limits": "There is no silicon channel, gate metal or fixed charge, and the layer was put at the interface by hand. The potentials have no explicit long-range electrostatics. PET-MAD's energies favour large dipoles more than r²SCAN's do, so it probably exaggerates differences between layers. The slab's free faces can set its gap. The melt's height is fixed by an assumed volume for each oxide, which the added thickness mostly repeats.", "note": "This is one small glass. Its step scatters from glass to glass by 0.6 to 1.2 V, depending on the layer, so only the mean of many is a prediction. A state's shares are as our DFT code divides it among the atoms, and another division would give other shares.", "caution": "Some of these results are doubtful; see the notes after them.", "zero_of_the_shifts": "The blank only adds HfO₂ to HfO₂, which should shift nothing, yet its vacuum step lies 0.26 ± 0.05 V from that of the stack with no layer, for an unknown cause. So the zero of these shifts is unsure by about that much, and those from the blank were mostly more negative than the measured ones.", "threshold_shift_of_all_cells_V": {"mean": -0.312, "standard_error": 0.073, "cells": 125, "mean_from_the_stack_with_no_layer": -0.043}, "r2SCAN": {"vacuum_step_hafnia_less_silica_eV": -0.802, "slab_gap_eV": 3.97, "highest_filled_state_shares": {"O": 0.95, "Si": 0.0, "Hf": 0.05, "Dy": 0.0, "Ge": 0.0}, "lowest_empty_state_shares": {"O": 0.58, "Si": 0.09, "Hf": 0.06, "Dy": 0.03, "Ge": 0.24}, "threshold_shift_V": -0.301, "largest_force_left_eV_per_angstrom": 0.1, "dopants": {"Dy": {"effective_coordination_number": 5.76, "oxygen_bond_angstrom": 2.317, "share_of_its_oxygens_on_Si": 0.46, "share_of_its_oxygens_on_Hf": 0.62}, "Ge": {"effective_coordination_number": 4.33, "oxygen_bond_angstrom": 1.803, "share_of_its_oxygens_on_Si": 0.44, "share_of_its_oxygens_on_Hf": 0.44}}, "Si_O_Si_bridges": 41, "oxygens_on_one_Si": 14, "O_O_bonds": 0}, "structure_from_the_learned_potentials": {"cell_angstrom": [10.5, 10.5, 29.0], "elements": "O Si O Si O O Si Si O Si O Si O O O O Si O O O O Si Si O O O Si O O O O O Si O O O O Si O O O O Si O O Si Si Si O O O Si O O Si O O O O O O Si Si O O O O O Si Si Si Si O O O O O Hf O Hf O Hf O O O O Hf O O O Hf O O O Hf Hf O O O O O Hf O O O Hf O O O O O Hf Hf Hf Hf Hf Hf O O Hf O O O O Hf Hf O Hf O O Hf O Hf O O O O Hf Hf Hf O O O O Dy O O Dy Dy Ge O O O Ge O Dy O O O O O Dy O O Dy", "tags": "110001111000001110101000011001101010100010010100000011001001111111111100121211121111221212211211111221221222122112122122212212122222111122121211111111111111111111111", "positions_angstrom": [[2.619, 9.863, 15.399], [6.648, 2.256, 11.098], [5.775, 4.204, 5.443], [0.482, 7.724, 6.087], [7.397, 4.171, 7.453], [2.91, 3.916, 9.893], [5.704, 10.034, 11.0], [0.563, 7.032, 14.563], [6.258, 3.626, 11.848], [7.151, 4.893, 6.006], [1.87, 5.605, 8.322], [2.647, 4.184, 8.332], [4.549, 8.046, 6.344], [10.038, 4.964, 7.318], [6.856, 2.528, 9.521], [7.686, 5.115, 9.669], [6.604, 6.309, 9.585], [0.224, 9.252, 5.542], [7.554, 7.671, 9.7], [6.677, 8.81, 7.457], [5.497, 1.134, 11.363], [1.114, 0.074, 5.995], [10.056, 5.0, 5.687], [2.691, 8.866, 8.248], [0.391, 0.531, 7.363], [2.256, 8.155, 10.764], [2.626, 4.378, 11.427], [0.072, 7.45, 7.662], [1.223, 1.496, 5.214], [10.148, 5.794, 9.786], [0.189, 1.212, 12.058], [8.544, 4.627, 5.182], [2.862, 9.337, 9.815], [0.797, 4.043, 5.206], [8.286, 8.687, 15.961], [3.434, 2.932, 5.498], [6.921, 10.094, 9.889], [5.918, 7.465, 6.976], [4.088, 4.281, 7.597], [10.306, 6.548, 5.204], [2.637, 0.201, 12.89], [8.363, 1.619, 7.548], [0.286, 5.98, 8.343], [9.671, 3.465, 10.74], [2.669, 10.062, 6.048], [9.019, 4.957, 10.621], [9.507, 0.617, 8.17], [7.537, 9.067, 8.803], [5.611, 6.534, 8.268], [2.092, 7.518, 6.035], [8.942, 9.605, 8.275], [4.738, 3.371, 6.401], [8.065, 1.705, 11.717], [9.78, 1.12, 9.673], [7.131, 2.637, 7.938], [1.788, 3.089, 7.46], [8.596, 5.51, 12.06], [5.706, 2.26, 7.171], [6.842, 6.506, 6.039], [3.961, 4.824, 12.21], [4.437, 9.461, 10.162], [9.546, 1.88, 11.066], [5.56, 5.064, 12.172], [5.777, 6.175, 10.976], [1.626, 5.676, 11.61], [2.194, 0.329, 10.125], [6.007, 9.207, 12.345], [6.974, 0.164, 14.859], [8.423, 9.968, 14.976], [1.228, 7.294, 11.681], [1.808, 2.898, 5.822], [3.081, 8.616, 6.682], [1.74, 2.156, 15.562], [2.031, 9.02, 23.814], [4.178, 6.25, 17.346], [5.531, 9.017, 23.81], [9.808, 2.477, 18.524], [1.299, 7.528, 19.99], [3.164, 7.699, 19.412], [3.782, 2.62, 23.376], [1.548, 2.576, 19.919], [5.091, 2.548, 19.73], [8.383, 2.992, 16.346], [0.496, 8.267, 15.646], [3.784, 4.09, 21.985], [7.283, 4.088, 21.994], [4.89, 5.674, 15.458], [2.04, 6.576, 23.758], [4.01, 1.966, 18.272], [0.281, 4.092, 21.997], [7.281, 2.615, 23.38], [4.44, 7.694, 15.133], [0.003, 3.781, 14.974], [9.031, 6.576, 23.765], [3.949, 9.593, 19.593], [0.59, 4.105, 19.212], [9.232, 4.836, 19.671], [9.57, 6.595, 14.183], [1.743, 5.565, 20.094], [2.035, 3.768, 23.805], [7.285, 1.363, 21.794], [9.42, 7.615, 17.147], [3.79, 6.618, 21.799], [0.274, 1.366, 21.799], [1.156, 3.993, 17.298], [5.534, 5.207, 22.282], [0.279, 9.338, 22.0], [7.284, 6.616, 21.803], [6.063, 5.6, 13.614], [3.78, 9.338, 21.993], [9.029, 3.767, 23.813], [7.882, 4.505, 18.121], [2.989, 0.976, 16.688], [3.783, 7.869, 23.386], [10.304, 2.207, 16.518], [0.281, 7.871, 23.393], [9.031, 5.208, 22.289], [1.917, 9.99, 20.142], [5.532, 1.324, 23.746], [7.281, 7.868, 23.39], [3.78, 1.363, 21.794], [9.127, 0.032, 20.157], [7.283, 9.335, 21.995], [5.533, 6.574, 23.759], [0.383, 1.009, 19.538], [0.28, 2.62, 23.384], [1.534, 6.008, 15.354], [5.532, 10.452, 22.276], [0.283, 6.618, 21.808], [9.029, 9.019, 23.818], [2.03, 10.455, 22.282], [5.529, 3.766, 23.806], [7.4, 9.599, 19.423], [9.121, 9.427, 13.595], [5.633, 8.356, 19.606], [0.764, 7.549, 18.16], [2.03, 1.328, 23.75], [9.03, 10.455, 22.283], [4.999, 6.412, 19.144], [2.034, 5.208, 22.284], [8.632, 8.196, 18.811], [9.027, 1.325, 23.757], [5.129, 4.625, 20.092], [5.486, 0.381, 20.153], [2.719, 7.968, 16.654], [6.511, 4.744, 16.123], [6.64, 2.893, 18.607], [8.394, 7.703, 12.391], [8.444, 4.748, 14.838], [1.969, 1.214, 11.66], [1.017, 0.741, 17.637], [1.414, 7.722, 13.308], [10.24, 7.807, 11.425], [1.698, 4.141, 15.563], [9.626, 0.544, 15.471], [6.524, 1.659, 16.593], [6.791, 6.035, 18.523], [4.646, 1.1, 15.602], [3.635, 9.737, 17.708], [2.164, 2.934, 12.036], [7.114, 0.091, 17.851], [4.774, 9.792, 14.295], [3.44, 4.307, 15.287], [9.026, 5.7, 16.828], [0.839, 10.113, 14.124]]}, "structure_after_r2SCAN": {"cell_angstrom": [10.5, 10.5, 29.0], "elements": "O Si O Si O O Si Si O Si O Si O O O O Si O O O O Si Si O O O Si O O O O O Si O O O O Si O O O O Si O O Si Si Si O O O Si O O Si O O O O O O Si Si O O O O O Si Si Si Si O O O O O Hf O Hf O Hf O O O O Hf O O O Hf O O O Hf Hf O O O O O Hf O O O Hf O O O O O Hf Hf Hf Hf Hf Hf O O Hf O O O O Hf Hf O Hf O O Hf O Hf O O O O Hf Hf Hf O O O O Dy O O Dy Dy Ge O O O Ge O Dy O O O O O Dy O O Dy", "tags": "110001111000001110101000011001101010100010010100000011001001111111111100121211121111221212211211111221221222122112122122212212122222111122121211111111111111111111111", "positions_angstrom": [[2.51, 10.008, 15.217], [6.649, 2.268, 11.096], [5.775, 4.204, 5.443], [0.482, 7.724, 6.087], [7.397, 4.171, 7.453], [2.922, 3.939, 9.888], [5.707, 10.053, 10.955], [0.445, 7.222, 14.433], [6.26, 3.645, 11.841], [7.151, 4.893, 6.006], [1.87, 5.605, 8.322], [2.647, 4.184, 8.332], [4.549, 8.046, 6.344], [10.038, 4.964, 7.318], [6.85, 2.545, 9.517], [7.696, 5.126, 9.649], [6.61, 6.308, 9.565], [0.224, 9.252, 5.542], [7.544, 7.678, 9.694], [6.677, 8.81, 7.457], [5.499, 1.145, 11.35], [1.114, 0.074, 5.995], [10.056, 5.0, 5.687], [2.691, 8.866, 8.248], [0.391, 0.531, 7.363], [2.218, 8.264, 10.727], [2.601, 4.452, 11.404], [0.072, 7.45, 7.662], [1.223, 1.496, 5.214], [10.154, 5.772, 9.778], [0.215, 1.238, 12.012], [8.544, 4.627, 5.182], [2.858, 9.413, 9.782], [0.797, 4.043, 5.206], [8.111, 8.881, 15.664], [3.434, 2.932, 5.498], [6.925, 10.122, 9.852], [5.918, 7.465, 6.976], [4.088, 4.281, 7.597], [10.306, 6.548, 5.204], [2.681, 0.278, 12.77], [8.363, 1.619, 7.548], [0.286, 5.98, 8.343], [9.65, 3.482, 10.757], [2.669, 10.062, 6.048], [9.011, 4.977, 10.626], [9.507, 0.617, 8.17], [7.537, 9.067, 8.803], [5.611, 6.534, 8.268], [2.092, 7.518, 6.035], [8.942, 9.605, 8.275], [4.738, 3.371, 6.401], [8.063, 1.695, 11.692], [9.788, 1.14, 9.66], [7.131, 2.637, 7.938], [1.788, 3.089, 7.46], [8.554, 5.544, 12.044], [5.706, 2.26, 7.171], [6.842, 6.506, 6.039], [3.954, 4.844, 12.178], [4.434, 9.508, 10.121], [9.542, 1.894, 11.053], [5.546, 5.089, 12.12], [5.733, 6.166, 10.904], [1.635, 5.774, 11.57], [2.217, 0.427, 10.035], [6.032, 9.19, 12.261], [6.856, 0.418, 14.589], [8.283, 10.184, 14.706], [1.177, 7.386, 11.601], [1.808, 2.898, 5.822], [3.081, 8.616, 6.682], [1.598, 2.326, 15.287], [1.884, 9.196, 23.501], [4.037, 6.388, 17.126], [5.384, 9.194, 23.497], [9.661, 2.666, 18.263], [1.154, 7.719, 19.722], [2.995, 7.902, 19.031], [3.635, 2.796, 23.064], [1.412, 2.756, 19.635], [4.942, 2.74, 19.454], [8.255, 3.164, 16.068], [0.364, 8.477, 15.481], [3.637, 4.266, 21.673], [7.136, 4.265, 21.682], [4.749, 5.822, 15.291], [1.893, 6.753, 23.446], [3.884, 2.215, 17.962], [0.134, 4.269, 21.685], [7.133, 2.792, 23.068], [4.31, 7.839, 14.949], [-0.132, 3.98, 14.722], [8.883, 6.752, 23.453], [3.806, 9.781, 19.321], [0.442, 4.29, 18.962], [9.077, 5.024, 19.428], [9.449, 6.809, 14.054], [1.615, 5.751, 19.8], [1.888, 3.945, 23.493], [7.138, 1.54, 21.482], [9.217, 7.796, 16.875], [3.642, 6.794, 21.487], [0.126, 1.543, 21.487], [1.017, 4.155, 17.053], [5.387, 5.383, 21.97], [0.132, 9.514, 21.688], [7.137, 6.792, 21.491], [6.066, 5.704, 13.514], [3.633, 9.514, 21.681], [8.882, 3.943, 23.501], [7.706, 4.69, 17.879], [2.866, 1.178, 16.431], [3.635, 8.045, 23.074], [10.157, 2.39, 16.259], [0.134, 8.048, 23.081], [8.884, 5.384, 21.977], [1.766, 10.165, 19.844], [5.385, 1.5, 23.433], [7.134, 8.044, 23.078], [3.633, 1.539, 21.482], [8.98, 0.216, 19.852], [7.136, 9.512, 21.683], [5.386, 6.75, 23.447], [0.233, 1.2, 19.248], [0.132, 2.796, 23.071], [1.391, 6.188, 15.226], [5.385, 10.628, 21.964], [0.136, 6.795, 21.496], [8.882, 9.196, 23.505], [1.882, 10.632, 21.97], [5.382, 3.942, 23.494], [7.234, 9.842, 19.122], [9.021, 9.616, 13.35], [5.476, 8.563, 19.35], [0.53, 7.714, 17.945], [1.882, 1.504, 23.438], [8.882, 10.632, 21.971], [4.871, 6.612, 18.902], [1.887, 5.385, 21.971], [8.401, 8.408, 18.499], [8.88, 1.501, 23.444], [5.014, 4.825, 19.822], [5.335, 0.587, 19.838], [2.606, 8.139, 16.492], [6.331, 4.82, 15.973], [6.504, 3.062, 18.363], [8.327, 7.819, 12.296], [8.285, 4.917, 14.609], [1.996, 1.307, 11.576], [0.878, 0.916, 17.358], [1.324, 7.884, 13.194], [10.18, 7.833, 11.288], [1.55, 4.314, 15.328], [9.506, 0.722, 15.215], [6.356, 1.916, 16.31], [6.645, 6.251, 18.252], [4.492, 1.299, 15.317], [3.565, 9.965, 17.444], [2.085, 3.021, 11.997], [6.968, 0.314, 17.539], [4.623, 9.948, 14.113], [3.287, 4.492, 15.044], [8.837, 5.876, 16.578], [0.74, 10.281, 13.978]]}, "notes_on_the_results": {"known_limit": "Where our DFT code holds a lanthanide's 4f shell in the core, it uses pslibrary's PAW files with an added f projector. That projector was set by agreement with VASP, so a repeat in VASP isn't wholly independent. "}, "run_times": ["melt and quench of 2 cells with the learned potential PET-MAD, 64 runs (165 atoms): 2,456 to 5,057 s each on 4 vCPUs (AMD EPYC, Intel Xeon).", "r²SCAN relaxation in our DFT code, 128 runs (165 atoms): 150 to 1,393 s each on 16 vCPUs (AMD EPYC, Intel Xeon).", "HSE06 single point in our DFT code, 3 runs (165 atoms): 461 to 1,679 s each on 16 vCPUs (AMD EPYC, Intel Xeon)."]}